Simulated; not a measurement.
{"formula": "C4H6N7NaO2", "space_group": "P2_1/c", "property": "Bader charges", "method": {"name": "r²SCAN+rVV10, with Bader's analysis of the density", "program": "our DFT code", "known_error": "In our tests on over 100 crystals, our DFT code's and VASP's mean charges of an element differed by 0.01 e in the median, and by about 0.3 e at most, in perchlorates, where our DFT code's match a calculation with all the electrons."}, "notes": ["Sites are numbered by element in the order of the structure's list, and are given only where an element's atoms differ by 0.05 e or more.", "A Bader charge is not an oxidation state: in a salt it's usually smaller, and in an alloy it also counts how the atoms share the space.", "Our own script averages the atoms' charges, and gives any maximum of the density on a bond between two like atoms of a non-metal or metalloid to those atoms.", "The remaining notes are on the crystal's structure and ground state.", "The gap in r²SCAN+rVV10 is typically 20 to 30% too narrow, by our tests."], "values": {"mean_charges_e": {"Na": 0.9, "C": 1.03, "O": -1.26, "N": -0.67, "H": 0.37}, "charges_of_unlike_sites_e": {"C1": 1.1, "C2": 1.05, "C3": 0.9, "C4": 1.08, "O1": -1.29, "O2": -1.23, "N1": -0.15, "N2": -0.75, "N3": -0.19, "N4": -1.25, "N5": -0.76, "N6": -0.87, "N7": -0.75, "H1": 0.62, "H2": 0.16, "H3": 0.62, "H4": 0.1, "H5": 0.63, "H6": 0.09}, "mean_basin_volumes_Å3": {"Na": 9.1, "C": 6.8, "O": 17.8, "N": 13.4, "H": 3.6}}, "structure": {"cell": {"a": 7.972, "b": 6.94, "c": 14.892, "beta": 114.51}, "sites": [["Na", "4e", 0.1019, 0.2459, 0.0211], ["C", "4e", 0.2726, 0.1119, 0.87], ["C", "4e", 0.3309, 0.6735, 0.9516], ["C", "4e", 0.3659, 0.0028, 0.7351], ["C", "4e", 0.4754, 0.7356, 0.5356], ["O", "4e", 0.1113, 0.9475, 0.1077], ["O", "4e", 0.3429, 0.1375, 0.6618], ["N", "4e", 0.074, 0.5557, 0.8543], ["N", "4e", 0.1619, 0.6301, 0.9447], ["N", "4e", 0.1846, 0.5544, 0.8092], ["N", "4e", 0.3512, 0.1991, 0.9567], ["N", "4e", 0.3477, 0.6283, 0.8686], ["N", "4e", 0.3915, 0.0951, 0.8283], ["N", "4e", 0.4458, 0.6742, 0.6121], ["H", "4e", 0.1357, 0.5369, 0.6776], ["H", "4e", 0.1328, 0.0606, 0.8349], ["H", "4e", 0.2283, 0.6045, 0.6104], ["H", "4e", 0.2429, 0.5859, 0.2145], ["H", "4e", 0.4584, 0.1389, 0.6507], ["H", "4e", 0.4874, 0.5866, 0.2509]], "relaxed_in": "r²SCAN+rVV10", "starting_structure": "a measured one from the Crystallography Open Database"}, "ground_state": {"method": "r²SCAN+rVV10", "program": "our DFT code", "energy_above_hull_meV_per_atom": 222, "magnetic_order": "none"}, "run_times": {"this_property": ["Our DFT code, r²SCAN+rVV10 single point with Bader charges (80 atoms, 60 k-points): 41 s on 16 vCPUs (AMD EPYC)."]}}